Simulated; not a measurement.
{"series": "Guests making the same hops into vacancies of amorphous Ti₄₂C₁₇N₄₁, in which only the guest changes", "guest": "Pt", "host": "amorphous Ti₄₂C₁₇N₄₁", "what": "One Pt atom on a site of Ti, hopping into a vacancy of that site's element beside it. A real glass needn't diffuse by vacancies, which can close up, above all when it's warm.", "method": "Plane-wave PAW DFT in our DFT code, in neutral cells at the host's own lattice, with a Gaussian smearing of 0.1 eV and no vibrational terms. r²SCAN relaxed the atoms to about 0.025 eV/Å, and ran climbing-image elastic bands to 0.06, at the one k-point (¼, ¼, ¼) and without the program's default test that a top has only one unstable direction. Its energies are single points with a search for lower electronic states, on a shifted 2×2×2 mesh, with a smooth cutoff centred on 570 eV, and are extrapolated to no smearing. PBEsol and RPBE have the same structures, scaled to the host's volume in that functional, with no relaxation or search of their own, so a very low barrier can come out negative. They start from r²SCAN's state, or for a foreign guest from V to Ni afresh, with a moment on it.", "search": "The learned potential PET-MAD-S 1.6 tried 24 random vacancies, each with up to three of its nearest like atoms. 22 stayed open at both ends of a hop with a barrier, and each took its easiest such hop. r²SCAN ran 12 of them for the host's own atom, and these are among those that it confirmed. So they aren't a fair sample of all its sites, and probably favour that atom over a guest. A guest starts from that atom's band. The potential also relaxed three bowed paths for it, and r²SCAN ran the lowest that went another way, if that was about as low. Other neighbours' hops, and the vacancy's way back round the guest, weren't tried.", "definitions": "The substitution energy is that of exchanging a host atom for the guest, with both elements as reservoirs. It and the binding count from any lower state to which the host relaxed once its atom was put back (host_settled_by_eV). A vacancy's formation energy is against its own element too. The binding is positive where the guest makes the vacancy cheaper to form. The barrier is the path's top over its start. The activation over the host's own atom is the guest's barrier, less that atom's on the same hop and less the binding. An element's reference is its crystal, relaxed in each functional: face-centred cubic Pt; hexagonal close-packed Ti. A rate is (kT/h) exp(−barrier/kT), with that prefactor assumed, for a guest that is already at the start. It ignores the hop back, and so is no rate of diffusion. Neighbours lie within 0.45 Å of the sum of the two covalent radii. Charges and volumes are Bader's, and are null where the program warned of unstable basins at or beside the guest, and for Be, whose charges proved erratic. Moments are Hirshfeld's, and in a host that is otherwise no magnet a small one on the cell alone may be an artefact. atoms_near lists those within 3.6 Å of the guest, by their x, y and z from it in Å. band is at the one k-point, and gives each image's distance of the guest from its start in Å, and its energy in eV. Of the other bands, an unfinished one was usually stopped as too high, so its top is no saddle, and one to no well ends under 0.05 eV below its top. band's_warnings are the program's own codes. estimated_change_at_a_relaxed_volume_eV comes from the pressures and the bulk modulus, and isn't included in any value.", "lab_check": "This sort of host hasn't been checked. In metallic glasses, changes between guests in the main method's mean activation over the host's own atom missed those in measured activation energies of diffusion by 105% of their size.", "known_errors": "Sites differ, and one guest's barriers in one host scatter by a median 60% of their mean. A missed path leaves a barrier too high. Twice as many bowed paths from another seed moved 48 barriers by a mean of 0.000 eV (0.0% of their mean size). Going from the one k-point to the mesh moved 1309 barriers of voids and vacancies by a mean of 0.05 eV (5% of their mean size), and a 3×3×3 mesh then moved 16 voids' barriers by a mean of 0.02 eV (1% of their mean size). VASP's r²SCAN, on the same structures, differed from 23 barriers by a mean of 0.005 eV (0.5% of their mean size). The test of a top's order left 13 voids' barriers unchanged, 12 of them in metallic glasses. Three more, in trial cells of nitrides, gave no comparison, as the repeat found a lower start. No larger cell was tried.", "the_host": {"cells": "3 periodic cells with no surface, chosen from four or five for a low energy and no strong Bragg peak, though so small a cell can be partly ordered or demixed. Learned potentials quenched them from the melt (NEP89, under 1 GPa, at about 100 K/ps; PET-MAD-S 1.6 at about 800 K/ps), with springs to keep hot anions from pairing. The learned PET-MAD-S 1.6 annealed each briefly and kept whichever of 380 or more local disturbances, swaps of unlike atoms among them, lowered it, and r²SCAN relaxed it to about zero stress. Such a glass can still settle further, and a deposited film can be more porous, less pure or crystalline.", "atoms_in_a_cell": {"C": 20, "N": 50, "Ti": 50}, "in_r²SCAN_without_spin": {"density_g_cm3": 4.28, "one_cell's_rough_bulk_modulus_GPa": 150, "states_at_the_Fermi_level_per_eV_and_atom": 0.25, "mean_Bader_charges_e": {"C": -0.75, "N": -1.59, "Ti": 1.89}}}, "over_the_hops": {"on_Ti_sites": {"substitution_energy_eV": {"count": 4, "mean": {"r²SCAN": 4.19, "PBEsol": 4.24, "RPBE": 3.85}, "r²SCAN's_range": [3.67, 4.74], "r²SCAN's_standard_error": 0.25, "methods'_agreement_beyond_0.05_eV": {"on_each_member's_sign": {"agree": 4, "disagree": 0}, "on_each_pair's_order": {"agree": 6, "disagree": 0}}}, "activation_over_the_host's_own_atom_eV": {"count": 2, "mean": {"PBEsol": -0.78, "RPBE": -0.59}, "r²SCAN's_range": [-0.3], "r²SCAN's_standard_error": 0.32, "methods'_agreement_beyond_0.05_eV": {"on_each_member's_sign": {"agree": 2, "disagree": 0}, "on_each_pair's_order": {"agree": 1, "disagree": 0}}}}}, "hops": [{"hop": 1, "cell": 1, "between_sites_of": "Ti", "no_binding": "The guest's places with and without the vacancy are 1.6 Å apart, so the difference between two sites might count as binding.", "substitution_energy_eV": {"r²SCAN": 4.5, "PBEsol": 4.53, "RPBE": 4.14}, "barrier_of_the_host's_own_atom_eV": {"r²SCAN": 1.7, "PBEsol": 1.65, "RPBE": 1.57}, "vacancy's_formation_energy_with_no_guest_eV": {"r²SCAN": 4.59, "PBEsol": 5.22, "RPBE": 3.99}, "in_r²SCAN": {"with_no_vacancy": {"distance_from_the_site_Å": 0.9, "neighbours": {"N": {"count": 4, "shortest_Å": 2.04, "mean_Å": 2.07}, "Ti": {"count": 7, "shortest_Å": 2.64, "mean_Å": 2.94}}, "charge_e": 0.57, "volume_Å³": 17.2, "moment_μB": 0.0}, "at_the_start": {"neighbours": {"C": {"count": 1, "shortest_Å": 2.06, "mean_Å": 2.06}, "N": {"count": 3, "shortest_Å": 2.03, "mean_Å": 2.08}, "Ti": {"count": 5, "shortest_Å": 2.6, "mean_Å": 2.84}}, "charge_e": 0.51, "volume_Å³": 18.2, "moment_μB": 0.0, "atoms_near": "N -0.18 1.68 1.11; C 1.04 -0.91 1.52; N -1.09 1.06 -1.41; N -0.02 -1.65 -1.39; Ti 0.77 -2.48 0.16; Ti 0.03 0.13 -2.71; Ti -1.77 2.20 0.03; N 2.79 1.15 0.01; Ti 2.92 -0.47 0.68; Ti -0.73 -1.48 2.56; N -2.31 -0.22 2.09; N 1.63 1.04 -2.78; N -0.74 -3.10 1.54"}, "at_the_top": {"neighbours": {"C": {"count": 1, "shortest_Å": 1.98, "mean_Å": 1.98}, "N": {"count": 3, "shortest_Å": 2.01, "mean_Å": 2.18}, "Ti": {"count": 7, "shortest_Å": 2.78, "mean_Å": 3.05}}, "charge_e": 0.31, "volume_Å³": 19.7, "moment_μB": 0.0, "atoms_near": "C 0.51 -1.42 1.29; N -1.20 1.07 1.20; N 2.02 0.53 -0.29; N -1.71 0.64 -1.61; Ti 2.53 -1.11 0.28; Ti 0.11 -2.85 -0.13; Ti -2.50 1.51 -0.20; Ti -0.73 -0.47 -2.85; N -0.73 -2.37 -1.81; N 0.90 0.39 -2.99; Ti -0.44 2.94 1.17; Ti -1.32 -1.92 2.29; Ti 2.42 2.26 0.10; N 1.12 3.06 -1.33"}, "moving_most_across_the_top": "the guest", "at_the_end": {"neighbours": {"C": {"count": 2, "shortest_Å": 2.03, "mean_Å": 2.14}, "N": {"count": 3, "shortest_Å": 2.07, "mean_Å": 2.13}, "Ti": {"count": 7, "shortest_Å": 2.76, "mean_Å": 3.06}}, "charge_e": 0.69, "volume_Å³": 15.8, "moment_μB": 0.0}, "jump_Å": 2.69, "neighbours_left_behind": 5, "other_atoms_that_moved_over_1_Å": [], "band": [[0.0, 0.0], [0.0, 0.04], [0.9, 1.01], [2.0, 0.65], [2.4, 0.5], [2.6, 0.6], [2.7, 0.72]], "band's_warnings": ["neb_end_point"], "moved_with_spin": false, "rise_in_the_cell's_pressure_from_start_to_top_GPa": 0.56, "estimated_change_at_a_relaxed_volume_eV": {"barrier": -0.07}}}, {"hop": 2, "cell": 2, "between_sites_of": "Ti", "doubts": ["Some of these results are doubtful; see the notes after them."], "substitution_energy_eV": {"r²SCAN": 4.74, "PBEsol": 4.69, "RPBE": 4.39}, "activation_over_the_host's_own_atom_eV": {"PBEsol": -0.9, "RPBE": -1.01}, "barrier_of_the_host's_own_atom_eV": {"PBEsol": 1.84, "RPBE": 1.67}, "vacancy's_formation_energy_with_no_guest_eV": {"r²SCAN": 3.32, "PBEsol": 3.8, "RPBE": 2.87}, "in_r²SCAN": {"with_no_vacancy": {"distance_from_the_site_Å": 0.3, "neighbours": {"C": {"count": 1, "shortest_Å": 2.06, "mean_Å": 2.06}, "N": {"count": 4, "shortest_Å": 2.08, "mean_Å": 2.15}, "Ti": {"count": 7, "shortest_Å": 2.64, "mean_Å": 3.02}}, "charge_e": 0.53, "volume_Å³": 15.5, "moment_μB": 0.0}, "at_the_start": {"neighbours": {"C": {"count": 1, "shortest_Å": 2.06, "mean_Å": 2.06}, "N": {"count": 3, "shortest_Å": 2.13, "mean_Å": 2.17}, "Ti": {"count": 7, "shortest_Å": 2.74, "mean_Å": 3.0}}, "charge_e": 0.38, "volume_Å³": 17.5, "moment_μB": 0.0, "atoms_near": "C -1.60 0.41 -1.23; N -1.34 -1.26 1.09; N 0.91 1.86 -0.54; N 1.75 -1.30 0.57; Ti -0.72 2.64 0.14; Ti -2.73 0.03 0.74; Ti -0.56 -0.82 -2.68; N 1.46 -0.60 -2.38; Ti 0.44 -2.30 1.92; N -2.00 1.73 1.48; Ti 2.41 1.03 -1.53; C -2.36 1.52 -1.40; N -1.02 -2.44 -1.69; Ti 2.80 -0.08 1.59; Ti 2.54 -1.77 -1.19; N 0.22 -1.00 3.25; Ti -2.04 -2.78 0.08; N 1.88 1.37 2.60; Ti 2.06 2.63 1.05"}, "at_the_top": {"neighbours": {"C": {"count": 1, "shortest_Å": 2.01, "mean_Å": 2.01}, "N": {"count": 2, "shortest_Å": 2.0, "mean_Å": 2.13}, "Ti": {"count": 4, "shortest_Å": 2.79, "mean_Å": 2.86}}, "charge_e": 0.34, "volume_Å³": 17.8, "moment_μB": 0.0, "atoms_near": "N -1.55 -1.24 0.20; C -0.87 0.40 -1.77; N 0.12 -0.88 2.09; N 1.11 1.95 -1.17; N -1.91 1.78 0.67; Ti 0.63 -2.52 1.02; N 2.25 -1.66 -0.03; Ti -0.61 2.67 -0.68; Ti -2.82 0.14 -0.18; Ti 2.85 -0.06 0.89; C -1.70 1.34 -2.11; N 1.97 1.38 1.89; C -0.56 -0.39 3.14; Ti 2.48 0.96 -2.15; N 1.55 -0.58 -3.02; Ti 2.20 2.67 0.34; Ti -1.96 -2.79 -0.81; N 0.20 3.43 0.92; Ti -2.36 -1.73 2.03; N -0.88 -2.42 -2.46"}, "moving_most_across_the_top": "the guest", "at_the_end": {"neighbours": {"N": {"count": 3, "shortest_Å": 1.99, "mean_Å": 2.07}, "Ti": {"count": 6, "shortest_Å": 2.69, "mean_Å": 2.98}}, "charge_e": 0.47, "volume_Å³": 17.7, "moment_μB": 0.0}, "jump_Å": 1.53, "neighbours_left_behind": 6, "other_atoms_that_moved_over_1_Å": [], "band": [[0.0, 0.0], [0.1, 0.1], [0.1, 0.14], [0.1, 0.02], [0.4, 0.43], [0.8, 0.95], [1.3, 0.56], [1.4, 0.32], [1.6, 0.56], [1.5, 0.33], [1.5, 0.28]], "moved_with_spin": false, "rise_in_the_cell's_pressure_from_start_to_top_GPa": -0.16, "estimated_change_at_a_relaxed_volume_eV": {"barrier": 0.01}}, "notes_on_the_results": {"doubts": ["At the start, a host atom lies over 1 Å from its place in the hop of the host's own atom.", "At the end, a host atom lies over 1 Å from its place in the hop of the host's own atom."]}}, {"hop": 3, "cell": 2, "between_sites_of": "Ti", "doubts": ["At the start, the guest lies over 1 Å from its place in the hop of the host's own atom."], "substitution_energy_eV": {"r²SCAN": 3.87, "PBEsol": 4.1, "RPBE": 3.49}, "activation_over_the_host's_own_atom_eV": {"r²SCAN": -0.3, "PBEsol": -0.65, "RPBE": -0.18}, "barrier_of_the_host's_own_atom_eV": {"r²SCAN": 0.81, "PBEsol": 0.87, "RPBE": 0.83}, "vacancy's_formation_energy_with_no_guest_eV": {"r²SCAN": 4.2, "PBEsol": 4.57, "RPBE": 3.51}, "in_r²SCAN": {"with_no_vacancy": {"distance_from_the_site_Å": 0.7, "neighbours": {"C": {"count": 1, "shortest_Å": 2.03, "mean_Å": 2.03}, "N": {"count": 1, "shortest_Å": 2.16, "mean_Å": 2.16}, "Ti": {"count": 9, "shortest_Å": 2.58, "mean_Å": 2.94}}, "charge_e": -0.32, "volume_Å³": 18.5, "moment_μB": 0.0}, "at_the_start": {"neighbours": {"C": {"count": 1, "shortest_Å": 1.96, "mean_Å": 1.96}, "N": {"count": 2, "shortest_Å": 2.12, "mean_Å": 2.17}, "Ti": {"count": 7, "shortest_Å": 2.57, "mean_Å": 2.98}}, "charge_e": -0.17, "volume_Å³": 20.3, "moment_μB": 0.0, "atoms_near": "C 1.47 -1.16 -0.55; N -1.98 0.76 0.08; N 0.29 1.16 1.87; Ti 1.05 -0.04 -2.35; Ti -1.89 0.38 -1.90; Ti -1.28 2.17 1.35; N 2.00 -2.14 0.01; N 0.27 -1.86 2.29; Ti -0.70 -0.24 2.91; N -0.16 1.69 -2.58; Ti 1.04 2.68 -1.42; Ti 0.07 -3.16 0.74; N -2.49 -1.59 -1.36; Ti 2.09 1.88 1.68; N -1.82 -2.44 1.30; N 2.44 1.34 -2.09; N -0.79 -0.72 -3.33; Ti -3.25 0.05 1.33; N 3.41 0.81 0.70"}, "at_the_top": {"neighbours": {"C": {"count": 2, "shortest_Å": 2.36, "mean_Å": 2.44}, "N": {"count": 4, "shortest_Å": 2.07, "mean_Å": 2.14}, "Ti": {"count": 6, "shortest_Å": 2.67, "mean_Å": 3.05}}, "charge_e": 0.49, "volume_Å³": 17.9, "moment_μB": 0.0, "atoms_near": "N 0.33 -1.68 -1.17; N -1.14 1.61 0.83; N 1.77 1.20 -0.27; N -1.19 -1.39 1.25; C -0.68 -1.24 -1.89; C 1.86 -0.68 1.57; Ti 0.61 2.48 0.77; Ti -2.24 0.23 1.92; C 1.50 0.15 2.59; Ti -1.45 -2.71 -0.34; Ti 0.12 -1.72 2.57; Ti -0.44 0.39 -3.19; Ti 1.30 -2.99 -0.04; C 1.36 1.60 2.66; C 2.77 -1.63 1.13; Ti 3.45 0.40 0.41"}, "moving_most_across_the_top": "the guest", "at_the_end": {"neighbours": {"C": {"count": 2, "shortest_Å": 2.16, "mean_Å": 2.32}, "N": {"count": 4, "shortest_Å": 2.09, "mean_Å": 2.15}, "Ti": {"count": 6, "shortest_Å": 2.65, "mean_Å": 3.01}}, "charge_e": 0.55, "volume_Å³": 16.8, "moment_μB": 0.0}, "jump_Å": 2.14, "neighbours_left_behind": 5, "other_atoms_that_moved_over_1_Å": [], "band": [[0.0, 0.0], [0.3, 0.32], [0.5, 0.38], [0.8, 0.95], [1.2, 0.98], [1.8, 1.53], [2.1, 1.43]], "other_bands'_tops_eV": ["1.53"], "moved_with_spin": false, "rise_in_the_cell's_pressure_from_start_to_top_GPa": -0.91, "estimated_change_at_a_relaxed_volume_eV": {"barrier": 0.05}}}, {"hop": 4, "cell": 3, "between_sites_of": "Ti", "no_binding": "The guest's places with and without the vacancy are 1.1 Å apart, so the difference between two sites might count as binding.", "substitution_energy_eV": {"r²SCAN": 3.67, "PBEsol": 3.65, "RPBE": 3.37}, "barrier_of_the_host's_own_atom_eV": {"r²SCAN": 1.29, "PBEsol": 1.15, "RPBE": 1.25}, "vacancy's_formation_energy_with_no_guest_eV": {"r²SCAN": 3.02, "PBEsol": 3.43, "RPBE": 2.49}, "in_r²SCAN": {"with_no_vacancy": {"distance_from_the_site_Å": 0.9, "neighbours": {"C": {"count": 2, "shortest_Å": 1.97, "mean_Å": 2.04}, "N": {"count": 2, "shortest_Å": 2.0, "mean_Å": 2.1}, "Ti": {"count": 5, "shortest_Å": 2.72, "mean_Å": 2.89}}, "charge_e": 0.32, "volume_Å³": 16.6, "moment_μB": 0.0}, "at_the_start": {"neighbours": {"C": {"count": 3, "shortest_Å": 2.03, "mean_Å": 2.17}, "N": {"count": 3, "shortest_Å": 2.03, "mean_Å": 2.09}, "Ti": {"count": 4, "shortest_Å": 2.68, "mean_Å": 2.93}}, "volume_Å³": 16.9, "moment_μB": 0.0, "atoms_near": "N -1.79 0.93 -0.20; C -0.97 -1.77 -0.23; N 1.02 1.74 -0.64; N 1.80 -0.83 0.75; C 1.18 -0.33 1.80; C -0.80 -1.41 -1.62; Ti -0.77 2.53 -0.40; Ti 0.96 -2.52 -0.26; Ti -2.79 -0.78 -0.59; N 0.29 2.58 1.71; N 2.15 -1.77 -1.90; Ti 0.65 1.10 3.13; Ti 2.08 2.59 0.79"}, "at_the_top": {"neighbours": {"C": {"count": 3, "shortest_Å": 2.03, "mean_Å": 2.16}, "N": {"count": 3, "shortest_Å": 2.04, "mean_Å": 2.08}, "Ti": {"count": 3, "shortest_Å": 2.64, "mean_Å": 2.78}}, "charge_e": 0.63, "volume_Å³": 16.8, "moment_μB": 0.0}, "moving_most_across_the_top": "N, 2.0 Å from the guest", "at_the_end": {"neighbours": {"C": {"count": 1, "shortest_Å": 2.47, "mean_Å": 2.47}, "N": {"count": 3, "shortest_Å": 1.97, "mean_Å": 2.15}, "Ti": {"count": 8, "shortest_Å": 2.7, "mean_Å": 2.91}}, "charge_e": 0.03, "volume_Å³": 18.0, "moment_μB": 0.0}, "jump_Å": 2.47, "neighbours_left_behind": 7, "other_atoms_that_moved_over_1_Å": ["Ti 1.2"], "band": [[0.0, 0.0], [0.1, 0.12], [0.3, -0.08], [0.5, -0.48], [0.8, -0.95], [0.9, -0.71], [1.2, -0.65], [1.8, -0.24], [2.3, -1.1], [2.5, -1.24]], "other_bands'_tops_eV": ["0.16"], "moved_with_spin": false, "rise_in_the_cell's_pressure_from_start_to_top_GPa": -0.06, "estimated_change_at_a_relaxed_volume_eV": {"barrier": 0.0}}}], "run_times": ["r²SCAN relaxations and elastic bands in our DFT code, for a hop into a vacancy, 4 runs (119 atoms): 29 to 48 s each on one H200.", "searches for lower electronic states, and single points in r²SCAN, PBEsol and RPBE, in our DFT code, 7 runs (119 to 120 atoms): 32 to 106 s each on one H200.", "a search for paths on the learned potential PET-MAD-S 1.6, 4 runs (119 atoms): 405 to 603 s each on 4 vCPUs (AMD EPYC).", "r²SCAN relaxations and elastic bands in our DFT code, for a hop into a vacancy, 4 runs (119 atoms): 841 to 2,473 s each on 16 vCPUs (AMD EPYC, Intel Xeon, Intel Xeon 6975P-C).", "searches for lower electronic states, and single points in r²SCAN, PBEsol and RPBE, in our DFT code, 8 runs (119 to 120 atoms): 460 to 5,652 s each on 16 vCPUs (AMD EPYC, AMD EPYC 9755, Intel Xeon, Intel Xeon 6975P-C).", "r²SCAN relaxations in our DFT code, of a guest on the host's site, 4 runs (120 atoms): 127 to 207 s each on 8 vCPUs (AMD EPYC, Intel Xeon).", "r²SCAN relaxation of an element's crystal in our DFT code, 2 runs (1 to 2 atoms): 10 to 26 s each on 8 vCPUs (AMD EPYC).", "PBEsol relaxation of an element's crystal in our DFT code, 2 runs (1 to 2 atoms): 7 to 22 s each on 8 vCPUs (AMD EPYC).", "RPBE relaxation of an element's crystal in our DFT code, 2 runs (1 to 2 atoms): 7 to 21 s each on 8 vCPUs (AMD EPYC)."]}